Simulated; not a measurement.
{"formula": "LaMgRh", "space_group": "Pnma", "property": "surface energy and work function", "of": {"face": "(1 0 0)", "termination": "Mg, with La at 0.33 Å beneath it as cut"}, "method": {"name": "r²SCAN on a slab", "program": "dft", "known_error": "In our r²SCAN tests, work functions were 0.2 eV too low on average and up to 0.7 (37 faces of 16 crystals), and five elements' mean surface energies within 21% of measurement; compounds' are untested."}, "notes": ["The surface stress is rough: in our test on one face of a metal, it went from 0.8 to 1.9 N/m with the mesh and the thickness.", "The cut parts a slightly buckled plane of atoms, and a face that ends in the whole plane can have very different values.", "The slab is bare and stoichiometric. A learned potential (PET-OMat) chose its cut and starting positions, from which r²SCAN relaxed it. A reconstruction may have been missed, and no other thickness was tried."], "structure": {"cell": {"a": 7.669, "b": 4.172, "c": 16.936}, "sites": [["La", "4c", 0.0485, 0.25, 0.2196], ["La", "4c", 0.167, 0.25, 0.4387], ["Mg", "4c", 0.1335, 0.25, 0.6479], ["Mg", "4c", 0.4946, 0.25, 0.5633], ["Rh", "4c", 0.2439, 0.25, 0.0616], ["Rh", "4c", 0.2552, 0.25, 0.8138]], "relaxed_in": "r²SCAN", "starting_structure": "a measured one from the Crystallography Open Database", "slab": {"atoms": 48, "thickness_A": 15.3, "surface_cell": {"a": 4.17, "b": 16.94, "gamma": 90.0}}}, "values": {"surface_energy_J_per_m2": 0.91, "work_function_eV": 3.04, "tensile_surface_stress_averaged_over_directions_N_per_m": 1.6, "outer_atoms_move_out_from_slab_middle_A": {"Mg": 0.08}}, "ground_state": {"method": "r²SCAN", "program": "dft", "energy_above_hull_meV_per_atom": 0, "magnetic_order": "none"}, "notes_on_the_results": {"notes": ["The cut breaks 17.0 La–Mg (3.33 to 3.44 Å), 8.5 La–La (3.90 to 3.97 Å), 8.5 La–Rh (3.18 to 3.25 Å), 8.5 Mg–Rh (2.85 to 2.97 Å) and 2.8 Mg–Mg (2.99 Å) bonds per nm², for the two new faces together.", "Another cut of this face gives 0.91 J/m²."]}, "run_times": {"this_property": ["The learned potential PET-OMat, first guess at the structure, which DFT may not use (24 atoms): 11 s on 4 vCPUs (AMD EPYC).", "The learned potential PET-OMat, screening and relaxations of candidate slabs, 4 runs: from 49 s (at most 112 atoms, 1 face) to 7.7 min (at most 112 atoms, 14 faces) on 16 vCPUs, summing to 11 min.", "r²SCAN relaxation in a fixed cell, 6 runs (cell with vacuum): from 50 s (24 atoms, 45 k-points, 6 steps) to 6.8 min (96 atoms, 18 k-points, 7 steps) on 16 vCPUs, summing to 14 min.", "r²SCAN single point, 10 runs: from 45 s (24 atoms, 104 k-points, cell with vacuum) to 3.7 min (96 atoms, 26 k-points, cell with vacuum) on 16 vCPUs (Intel Xeon), summing to 17 min.", "Together these used 11 vCPU-hours.", "These runs were for 6 cuts of its faces together."]}}